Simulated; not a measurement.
{"formula": "LiPaPt6", "space_group": "P4/mmm", "property": "orbital make-up of the electronic states", "method": {"name": "r²SCAN, with Löwdin's projections of the states", "program": "our DFT code", "known_error": "In our tests on 61 crystals, our DFT code and VASP agreed within 0.05 eV on a centre and 1 point on a share nine times in ten, but another choice of orbitals often changes a share by 10 to 60% of itself, and typically moves a centre by 0.1 eV, or by 0.3 for an early metal's d and 0.7 for a metal's p."}, "notes": ["Our DFT code projects the states on free atoms' orbitals, made orthogonal by Löwdin's method, and our own script averages over energy, so counts and shares are approximate.", "A shell's centre is the mean energy of the middle 80% of its filled states, over all its element's atoms, and its marks are the means around their 10% and 90% points. Its count includes its share of the bonds, so a formally empty shell has one too.", "Energies are from the Fermi level, and states are counted down to −12 eV, or −17 for Pa 6d. A shell may have gaps between its marks, so its centre is a mean and needn't be a level. Weight in a distant band can pull a mark far out, and the centre too.", "In reality the 5f states of Pa are much changed by spin–orbit coupling and by correlation, which are left out, so their figures are only a rough guide.", "Densities of states are of both spins, and are converged to about 5%, except beside narrow peaks and in dips. Those at the Fermi level are averaged over about 0.1 eV, so beside a steep edge they take in its tail.", "The rest of the states lies in shells that aren't named, such as most elements' outer s, or in no orbital, as between the atoms. Most metals' empty p shells aren't projected on, so their neighbours' counts and shares take in part of that weight.", "The d shell of Pa is wide enough to take in part of the neighbours' states, so its weight in the filled states and at the Fermi level can be too high.", "These states are calculated without spin–orbit coupling, which would split Pt 5d.", "The remaining notes are on the crystal's structure and ground state.", "Few compounds of Pa have been made, so a missing competing phase is likelier than usual.", "DFT can miss strong correlation in the 5f bands of protactinium, so the real states at the Fermi level may be quite different."], "structure": {"cell": {"a": 5.69, "c": 4.007}, "sites": [["Li", "1a", 0, 0, 0], ["Pa", "1c", 0.5, 0.5, 0], ["Pt", "2f", 0, 0.5, 0], ["Pt", "4k", 0.2442, 0.2442, 0.5]], "relaxed_in": "r²SCAN", "starting_structure": "a calculated one from the Alexandria database"}, "values": {"filled_shells": {"Pa 6d": {"electrons_per_atom": 3.4, "centre_eV": -4.19, "lower_mark_eV": -6.3, "upper_mark_eV": -1.0}, "Pa 5f": {"electrons_per_atom": 1.7, "centre_eV": -2.76, "lower_mark_eV": -4.9, "upper_mark_eV": -0.8}, "Pt 5d": {"electrons_per_atom": 8.9, "centre_eV": -3.3, "lower_mark_eV": -5.5, "upper_mark_eV": -1.1}}, "states_at_the_fermi_level_per_eV_per_atom": 0.7, "mean_states_per_eV_per_atom_in_ranges_from_the_fermi_level": {"−1.5 to 0 eV": 0.77, "−0.3 to 0 eV": 0.87, "0 to 0.3 eV": 0.52, "0 to 1.5 eV": 0.59}, "shares_at_the_fermi_level_percent": {"Pt 5d": 70, "Pa 6d": 7, "Pa 5f": 5, "the rest": 17}, "states_at_the_fermi_level_per_eV_per_atom_of_its_element": {"Pa 6d": 0.42, "Pa 5f": 0.29, "Pt 5d": 0.66}}, "ground_state": {"method": "r²SCAN", "program": "our DFT code", "energy_above_hull_meV_per_atom": 0, "magnetic_order": "none"}, "notes_on_the_results": {"notes": ["Within 1.5 eV of the Fermi level the density of states, per eV and atom and averaged over about 0.1 eV, is highest (2.92) at the upper end of that range. Within 1.5 eV of the Fermi level it is lowest (0.093) at +0.85 eV."]}, "run_times": {"this_property": ["Our DFT code, r²SCAN single point with density of states (8 atoms, 324 k-points, 2,304-point k-mesh for the density of states): 24 s on 16 vCPUs (Intel Xeon)."]}}